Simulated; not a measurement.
{"material": "P4₁32 Mo₃Al₂C(100) on Pm-3m FeNi₃(100)", "family": "joints between two conductors", "design": {"substrate": "FeNi3", "film": "Mo3Al2C", "fit": 1}, "method": "One abrupt interface between two stoichiometric slabs in vacuum, at 0 K, with the film strained to the substrate. Indices are on the axes of each space group's standard setting. Each crystal was relaxed beforehand in r²SCAN+rVV10 in VASP. The learned potential PET-MAD ranked its faces and endings, and with D3 chose the arrangement, and but for magnetic metals and some other magnets set the film's thinning and inner displacements and each slab's far face, which DFT holds as they are. r²SCAN+rVV10 in our DFT code (PAW, 480 eV, dipole correction) relaxed up to 6 Å on each side of the interface, and the same atoms of each slab alone, for up to three pairs of endings. The values are those of the pair with the highest work of separation less the cost of its two cuts, which is the potential's less what the bare slabs gain in DFT.", "check_against_measurements": {"summary": "The works were compared with published values for 30 pairs. The 6 pairs of solid elements, whose values rest on estimated surface energies, were 0.27 J/m² off (root mean square), but the 24 of a metal on a carbide, nitride or boride, mostly measured as liquid drops and then raised by 28% (the median by which the solid metals' calculated surface energies exceed their liquids' measured surface tensions), were 1.3 J/m² too high on average, and their differences hardly beat predicting none (1.15 against 1.26 J/m²). The work functions of 41 faces, nearly all of elements, were 0.31 eV off, and 0.11 eV too low on average. Works between other compounds, and the distance, are unchecked. About a fifth of the library was added after this comparison: most of its magnets, ordered alloys and semimetals, every crystal of over 24 atoms, and those with Pr, Nd or a noble gas.", "properties": {"work of separation": {"bar": "missed, with an error in a change of 1.18 J/m², against a bar of 0.45 and 1.44 for predicting no change", "least_change_taken_as_resolved": "1.45 J/m²"}, "contact potential": {"bar": "missed, with an error in a change of 0.41 eV, against a bar of 0.30 and 0.82 for predicting no change", "least_change_taken_as_resolved": "0.45 eV"}}}, "warnings": ["Nothing tests how far the two crystals would react in time, or whether this interface could be grown. Other faces, endings or oxygen contents can give very different values."], "substrate": {"formula": "FeNi3", "space_group": "Pm-3m", "lattice_lengths_A": [3.505, 3.505, 3.505], "face": "(100)", "cells_in_the_ending": 1, "outer_planes_before_relaxing": "FeNi, Ni₂ at 1.8 Å", "on_the_relaxed_bare_face": "each element's outermost atom lies at a depth of 0.0 Å for Fe and 0.1 Å for Ni", "bare_work_function_eV": 4.84}, "film": {"formula": "Mo3Al2C", "space_group": "P4_132", "lattice_lengths_A": [6.846, 6.846, 6.846], "face": "(100)", "cells_in_the_ending": 1, "outer_planes_before_relaxing": "MoC, MoAl at 0.5 Å, MoAl at 1.3 Å, MoC at 1.7 Å", "on_the_relaxed_bare_face": "each element's outermost atom lies at a depth of 0.0 Å for Mo, 0.1 Å for Al and 0.5 Å for C", "note": "The lattice lengths are the unstrained crystal's, and the bare levels the strained film's.", "bare_work_function_eV": 4.17}, "fit": "1 cell of Mo₃Al₂C(100) on 4 of FeNi₃(100), with [001] along [010], in 49.1 Å² and 106 atoms; the film is strained by +2.4% and +2.4% in the plane and −2.2% along its normal", "values": {"work_of_separation_J_per_m2": 4.18, "shortest_distance_across_A": 1.94, "contact_potential_eV": -0.67}, "standard_errors": {"work_of_separation_J_per_m2": 0.08, "contact_potential_eV": 0.08}, "definitions": {"work_of_separation_J_per_m2": "The energy to part the interface into two relaxed slabs, with the film still strained.", "shortest_distance_across_A": "The shortest distance between an atom of the substrate and one of the film.", "contact_potential_eV": "The film's work function less the substrate's, on the bare faces that join.", "standard_errors": "Rough allowances for tied endings, a field in a slab, charge in r²SCAN's bands or a semimetal's gap on the k-mesh. They aren't statistical, and leave out the method's own error."}, "search": ["the learned potential PET-MAD, with D3's dispersion, relaxed 48 placings of 6 pairs of endings, and has a work of separation of 5.48 J/m² for this one", "FeNi₃ ends, before relaxing and in one cell of its face, in FeNi, Ni₂ at 1.8 Å", "Mo₃Al₂C ends, before relaxing and in one cell of its face, in MoC, MoAl at 0.5 Å, MoAl at 1.3 Å, MoC at 1.7 Å", "Mo₃Al₂C is chiral, and the search may have laid it in either hand", "the potential has no spin, and was given Cr in place of Fe", "in the search, ferromagnetic FeNi₃ kept its bulk's structure throughout"], "other_endings": ["in the same DFT with Mo₃Al₂C ending in MoAl, MoC at 0.5 Å, MoAl at 1.0 Å, MoAl at 1.8 Å, which ranks 0.11 J/m² behind: contact potential −0.52 eV and work of separation 4.03 J/m², with a bare work function of 4.32 eV for Mo₃Al₂C and C–Ni nearest across (its joined cell's furthest atom, of Mo, moved 0.33 Å)", "in the same DFT with Mo₃Al₂C ending in MoAl, MoAl at 0.9 Å, MoC at 1.3 Å, MoAl at 1.8 Å, which ranks 0.42 J/m² behind: contact potential −0.52 eV and work of separation 3.79 J/m², with a bare work function of 4.32 eV for Mo₃Al₂C and Al–Ni nearest across (its joined cell's furthest atom, of Al, moved 0.64 Å)", "another pair of endings ties with the first, in this ranking or in the potential's alone, so its values could have come first"], "bonding": "shortest distance across 1.94 Å (C–Ni, the film's atom first); contacts within 1.17 times their covalent radii and 0.7 Å of both atoms' shortest: C–Ni 4.1 per nm² at 1.94–2.10 Å, C–Fe 4.1 per nm² at 2.16–2.17 Å, Al–Ni 4.1 per nm² at 2.33–2.54 Å, Mo–Fe 10.2 per nm² at 2.38–2.74 Å, Al–Fe 8.1 per nm² at 2.46–2.82 Å, Mo–Ni 10.2 per nm² at 2.54–3.02 Å", "structure": {"cell_A": [[7.009, 0.0, 0.0], [0.0, 7.009, 0.0], [0.0, 0.0, 38.4]], "symbols": "Ni Ni Fe Ni Ni Ni Fe Ni Ni Ni Fe Ni Ni Ni Fe Ni Ni Ni Fe Ni Ni Ni Fe Ni Ni Ni Fe Ni Ni Ni Fe Ni Ni Ni Fe Ni Ni Ni Fe Ni Ni Ni Fe Ni Ni Ni Fe Ni Ni Ni Fe Ni Ni Ni Fe Ni Ni Ni Fe Ni Ni Ni Fe Ni Al Mo Mo Al Mo C Al Mo Mo Al Mo C Al Mo Mo Al Mo C Al Mo Mo Al Mo C Al Mo Mo Al Mo C Al Mo Mo Al Mo C Al Mo Mo Al Mo C", "substrate_atoms": 64, "positions_from_the_learned_potential_A": [[0.0, 1.75, 6.86], [1.75, 0.0, 6.86], [0.0, 0.0, 8.61], [1.75, 1.75, 8.61], [0.0, 1.75, 10.36], [1.75, 0.0, 10.36], [0.0, 0.0, 12.11], [1.75, 1.75, 12.11], [0.0, 1.75, 13.87], [1.75, 0.0, 13.87], [0.0, 0.0, 15.62], [1.75, 1.75, 15.62], [0.0, 1.75, 17.37], [1.75, 0.0, 17.37], [0.0, 0.0, 19.12], [1.75, 1.75, 19.12], [0.0, 5.26, 6.86], [1.75, 3.5, 6.86], [0.0, 3.5, 8.61], [1.75, 5.26, 8.61], [0.0, 5.26, 10.36], [1.75, 3.5, 10.36], [0.0, 3.5, 12.11], [1.75, 5.26, 12.11], [0.0, 5.26, 13.87], [1.75, 3.5, 13.87], [0.0, 3.5, 15.62], [1.75, 5.26, 15.62], [0.0, 5.26, 17.37], [1.75, 3.5, 17.37], [0.0, 3.5, 19.12], [1.75, 5.26, 19.12], [3.5, 1.75, 6.86], [5.26, 0.0, 6.86], [3.5, 0.0, 8.61], [5.26, 1.75, 8.61], [3.5, 1.75, 10.36], [5.26, 0.0, 10.36], [3.5, 0.0, 12.11], [5.26, 1.75, 12.11], [3.5, 1.75, 13.87], [5.26, 0.0, 13.87], [3.5, 0.0, 15.62], [5.26, 1.75, 15.62], [3.5, 1.75, 17.37], [5.26, 0.0, 17.37], [3.5, 0.0, 19.12], [5.26, 1.75, 19.12], [3.5, 5.26, 6.86], [5.26, 3.5, 6.86], [3.5, 3.5, 8.61], [5.26, 5.26, 8.61], [3.5, 5.26, 10.36], [5.26, 3.5, 10.36], [3.5, 3.5, 12.11], [5.26, 5.26, 12.11], [3.5, 5.26, 13.87], [5.26, 3.5, 13.87], [3.5, 3.5, 15.62], [5.26, 5.26, 15.62], [3.5, 5.26, 17.37], [5.26, 3.5, 17.37], [3.5, 3.5, 19.12], [5.26, 5.26, 19.12], [2.78, 6.07, 31.54], [1.79, 1.5, 31.29], [5.26, 1.18, 30.8], [6.87, 3.64, 30.92], [0.51, 6.4, 30.15], [3.63, 2.33, 30.56], [4.91, 5.37, 30.2], [2.39, 3.86, 29.86], [2.93, 0.71, 29.21], [0.35, 1.9, 29.08], [4.72, 2.86, 28.7], [1.93, 5.8, 28.86], [5.63, 0.11, 28.36], [0.14, 4.55, 28.18], [3.5, 5.26, 27.61], [2.18, 2.69, 27.43], [1.2, 6.99, 27.07], [5.32, 4.13, 27.11], [3.92, 0.97, 26.67], [6.51, 2.37, 26.51], [5.8, 5.83, 25.93], [1.37, 4.47, 25.78], [4.11, 3.47, 25.41], [6.99, 0.59, 25.42], [3.14, 6.16, 25.05], [1.73, 1.77, 24.88], [5.23, 1.1, 24.24], [6.61, 3.74, 24.07], [0.64, 6.36, 23.81], [3.43, 2.27, 23.71], [4.97, 5.5, 23.28], [2.33, 4.1, 23.31], [3.08, 0.45, 22.69], [0.25, 1.86, 22.53], [4.69, 2.93, 22.16], [1.74, 5.6, 22.08], [5.43, 0.26, 21.16], [6.82, 4.71, 21.31], [3.58, 5.18, 20.96], [1.93, 2.98, 20.96], [1.28, 0.16, 20.87], [5.24, 3.6, 20.11]], "relaxed_positions_A": [[0.0, 1.75, 6.86], [1.75, 0.0, 6.86], [0.0, 0.0, 8.61], [1.75, 1.75, 8.61], [0.0, 1.75, 10.36], [1.75, 0.0, 10.36], [0.0, 0.0, 12.11], [1.75, 1.75, 12.11], [0.0, 1.75, 13.87], [1.75, 0.0, 13.87], [-0.0, -0.01, 15.63], [1.75, 1.74, 15.62], [-0.05, 1.76, 17.34], [1.76, -0.04, 17.37], [-0.13, -0.04, 18.97], [1.72, 1.73, 18.9], [0.0, 5.26, 6.86], [1.75, 3.5, 6.86], [0.0, 3.5, 8.61], [1.75, 5.26, 8.61], [0.0, 5.26, 10.36], [1.75, 3.5, 10.36], [0.0, 3.5, 12.11], [1.75, 5.26, 12.11], [0.0, 5.26, 13.87], [1.75, 3.5, 13.87], [-0.0, 3.5, 15.59], [1.76, 5.26, 15.6], [0.01, 5.22, 17.33], [1.76, 3.53, 17.32], [0.08, 3.47, 19.14], [1.75, 5.21, 19.15], [3.5, 1.75, 6.86], [5.26, 0.0, 6.86], [3.5, 0.0, 8.61], [5.26, 1.75, 8.61], [3.5, 1.75, 10.36], [5.26, 0.0, 10.36], [3.5, 0.0, 12.11], [5.26, 1.75, 12.11], [3.5, 1.75, 13.87], [5.26, 0.0, 13.87], [3.49, -0.01, 15.6], [5.24, 1.74, 15.59], [3.53, 1.74, 17.35], [5.19, 0.02, 17.36], [3.53, 0.11, 19.28], [5.34, 1.86, 19.37], [3.5, 5.26, 6.86], [5.26, 3.5, 6.86], [3.5, 3.5, 8.61], [5.26, 5.26, 8.61], [3.5, 5.26, 10.36], [5.26, 3.5, 10.36], [3.5, 3.5, 12.11], [5.26, 5.26, 12.11], [3.5, 5.26, 13.87], [5.26, 3.5, 13.87], [3.51, 3.51, 15.62], [5.25, 5.26, 15.62], [3.5, 5.27, 17.4], [5.27, 3.49, 17.33], [3.54, 3.43, 19.06], [5.29, 5.23, 19.08], [2.76, 6.09, 31.59], [1.77, 1.52, 31.34], [5.24, 1.2, 30.85], [6.85, 3.65, 30.97], [0.49, 6.42, 30.2], [3.62, 2.35, 30.61], [4.89, 5.39, 30.25], [2.37, 3.88, 29.91], [2.91, 0.73, 29.26], [0.33, 1.92, 29.13], [4.7, 2.88, 28.75], [1.92, 5.82, 28.91], [5.61, 0.13, 28.41], [0.12, 4.57, 28.23], [3.48, 5.28, 27.66], [2.16, 2.71, 27.48], [1.19, 7.01, 27.12], [5.3, 4.15, 27.16], [3.9, 0.99, 26.72], [6.5, 2.39, 26.56], [5.79, 5.85, 25.98], [1.36, 4.49, 25.83], [4.1, 3.5, 25.45], [7.01, 0.59, 25.46], [3.13, 6.18, 25.06], [1.74, 1.81, 24.94], [5.22, 1.08, 24.31], [6.61, 3.74, 24.11], [0.64, 6.39, 23.84], [3.47, 2.29, 23.79], [4.98, 5.53, 23.33], [2.3, 4.07, 23.29], [3.08, 0.52, 22.64], [0.28, 1.88, 22.54], [4.7, 2.91, 22.17], [1.78, 5.67, 22.11], [5.51, 0.21, 21.28], [6.84, 4.76, 21.43], [3.62, 5.19, 21.05], [2.05, 2.84, 20.93], [1.29, 0.17, 20.86], [5.28, 3.74, 20.31]], "largest_force_eV_per_A": 0.061}, "run_times": ["structure search with the learned potential PET-MAD and D3 (106 atoms): 318 s on 16 vCPUs (AMD EPYC).", "r²SCAN+rVV10 relaxation of a slab in our DFT code, 7 runs (42 to 106 atoms): 40 to 2,320 s each on 16 vCPUs (AMD EPYC, Intel Xeon).", "r²SCAN+rVV10 single point of a slab in our DFT code, 3 runs (106 atoms): 543 to 1,870 s each on 60 vCPUs (AMD EPYC, Intel Xeon).", "r²SCAN+rVV10 single point of a slab in our DFT code, 4 runs (42 to 64 atoms): 46 to 175 s each on 16 vCPUs (AMD EPYC, Intel Xeon)."]}